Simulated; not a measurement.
{"formula": "Ba2CuTeS5", "space_group": "Cmc2_1", "property": "magnetic ground state among collinear orders", "method": {"name": "r²SCAN+rVV10", "program": "dft", "known_error": "On insulators without a U in our tests, it told rightly whether a magnet has a net moment or is an antiferromagnet in 124 of 135, missed measured ordered moments by 0.4 μB on average, and gave an order to 9 of 22 that really have none. Its competing phases and elements may have used any of our builds. Put on one zero, their energies agreed within 0.13 meV per atom in nine of ten, but about one magnetic run in fifty ended in another state."}, "notes": ["The moments are spins alone, and a site's is that within a sphere whose radius is about 0.4 of its atom's shortest bond.", "A label such as S5 counts that element's sites, in the structure's order.", "The values with spin–orbit coupling rest on a further run, with no atom moved and the spins started along c. All the others leave it out."], "caution": "Some of these results are doubtful; see the notes after them.", "values": {"magnetic_order": "antiferromagnetic", "kind_of_order_is_decided_in_this_method": true, "net_moment_μB_per_formula_unit": 0.0, "site_moments_μB": {"Cu": [0.25, -0.25], "S5": [0.09, -0.09]}, "with_spin_orbit": {"sizes_of_spin_moments_μB": {"Cu": 0.24}}, "without_it_on_the_same_k_points": {"sizes_of_spin_moments_μB": {"Cu": 0.24}}, "list_of_orders": [{"order": "the ground state's order (spins opposed in all of the Cu–Cu pairs at 4.09 Å and none at 6.15 Å)", "energy_meV_per_magnetic_atom": -26}, {"order": "spins opposed in all of the Cu–Cu pairs at 4.09 Å and half at 6.15 Å", "energy_meV_per_magnetic_atom": -19.9}, {"order": "spins opposed in all of the Cu–Cu pairs at 4.09 Å and all at 6.15 Å", "energy_meV_per_magnetic_atom": -14.1}, {"order": "no moments", "energy_meV_per_magnetic_atom": 0}]}, "structure": {"cell": {"a": 4.102, "b": 18.281, "c": 12.091}, "sites": [["Ba", "4a", 0, 0.1149, 0], ["Ba", "4a", 0, 0.1191, 0.3944], ["Cu", "4a", 0, 0.4713, 0.2337], ["Te", "4a", 0, 0.2114, 0.6941], ["S", "4a", 0, 0.0347, 0.6704], ["S", "4a", 0, 0.2886, 0.0476], ["S", "4a", 0, 0.2918, 0.3413], ["S", "4a", 0, 0.3441, 0.6967], ["S", "4a", 0, 0.4966, 0.4132]], "relaxed_in": "r²SCAN+rVV10", "starting_structure": "a calculated one from the Alexandria database"}, "ground_state": {"method": "r²SCAN+rVV10", "program": "dft", "energy_above_hull_meV_per_atom": 75}, "notes_on_the_results": {"notes": ["By their coarse meshes of k-points, the list's energies can be several meV off.", "Spins are opposed in all of the Cu–Cu pairs at 4.10 Å. The spins form alternating (110) layers, 4.0 Å apart.", "This is the lowest state found from 11 collinear starts. The list's distances and energies, per Cu, are from rougher runs with fewer k-points, on the structure relaxed from parallel spins. With the two compared states relaxed and with the full k-points, this state lies 34 meV per Cu below the state without moments.", "By our own fit to the orders' energies, the couplings compete. So a non-collinear order, which this search leaves out, may be lower.", "The ground state's band edges weren't searched for again with spin–orbit coupling, so its gap with that may be too wide.", "In r²SCAN+rVV10, a gap as narrow as this crystal's is often half the real one, or less."]}}